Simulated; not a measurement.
{"formula": "AgNi2IrO6", "space_group": "R3", "property": "magnetic moments under pressure", "method": {"name": "r²SCAN+U (U = 2.4 eV on Ni), from cells of slightly less and more volume with the shape and atoms relaxed, at 0 K", "program": "dft", "known_error": "In our tests of r²SCAN on three strongly magnetic metals, the net moment's fall with pressure was within 12% of the measured one in two of them, but three times too small in YFe₂, and in 29 crystals whose d ln m/d ln V was 1 or more, another meta-GGA found no magnetic order in half, and typically differed by a factor of two in the rest."}, "notes": ["The values leave out spin–orbit coupling.", "The remaining notes are on the crystal's structure and ground state.", "The magnetic orders were compared without spin–orbit coupling, which is strong on Ir, and can change which is lowest.", "r²SCAN+U can choose the wrong magnetic order, or give one to a crystal that really has none."], "caution": "Some of these results are doubtful; see the notes after them.", "values": {"log_moment_slope_with_log_volume": 1.2, "hydrostatic_bulk_modulus_GPa": 152}, "structure": {"cell": {"a": 5.175, "c": 14.033}, "sites": [["Ag", "3a", 0, 0, 0], ["Ni", "3a", 0, 0, 0.2043], ["Ni", "3a", 0, 0, 0.7136], ["Ir", "3a", 0, 0, 0.5136], ["O", "9b", 0.0112, 0.3344, 0.1158], ["O", "9b", 0.0671, 0.7008, 0.2714]], "relaxed_in": "r²SCAN+U (U = 2.4 eV on Ni)", "starting_structure": "a calculated one from the Alexandria database"}, "ground_state": {"method": "r²SCAN+U", "program": "dft", "energy_above_hull_meV_per_atom": 86, "magnetic_order": "ferrimagnetic", "kind_of_order_is_decided_in_this_method": false}, "notes_on_the_results": {"notes": ["With 2% less and more volume (steps of 0.02 in ln V), and the shape and atoms relaxed, in the same magnetic order, the pressure changes by +3.20 and −2.89 GPa, which is a bulk modulus of 152 GPa. Each 1% of volume changes a by 0.27% and c by 0.45%.", "The integral of the spin density's size, which is 0.50 μB per atom, changes by −2.46% when squeezed and by +2.34% when stretched, so d ln m/d ln V is 1.20. The net moment changes by +0.076 and −0.068 μB per formula unit.", "In this method a strain lowers the structure's energy, so it is mechanically unstable, and these results are for it with its symmetry kept.", "The remaining notes are on the crystal's structure and ground state.", "The magnetic order is undecided, since the lowest states are too close to rank with confidence.", "The crystal comes out as a metal with its U, which suits insulators: a U favours moments, and an order of charges or orbitals that would open a gap can be missed.", "Spin–orbit coupling takes the ground state's density of states at the Fermi level from 0.34 to 0.42 per eV per atom."]}, "run_times": {"this_property": ["r²SCAN+U relaxation in a fixed cell, 5 runs (10 atoms, 10×10×10 k-mesh, spin-polarised): from 43 s (2 steps) to 89 s (6 steps) on 16 vCPUs (AMD EPYC), summing to 5.3 min."]}}